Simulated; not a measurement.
{"formula": "LiCrSnS4", "space_group": "Imma", "property": "Mössbauer parameters", "of": {"nucleus": "119Sn"}, "method": {"name": "r²SCAN", "program": "dft", "known_error": "In our tests its isomer shifts missed 27 measured ones by 0.12 mm/s on average, and its splittings were typically a quarter off, and too large for tin(II)."}, "notes": ["The parameters are for atoms at rest. Velocities are for the γ ray of 23.87 keV. The splitting has the sign of eQVzz, for the excited level's tabulated quadrupole moment Q of −132 mb (Stone, IAEA, INDC(NDS)-0833, 2021).", "The hyperfine field rests on the calculated magnetic order, leaves out its orbital and dipolar parts, and isn't given as a value. At Sb in Pd₂MnSb it was 15% too large (Phys. Rev. C 13, OSTI 7362589).", "The isomer shift is against CaSnO₃ or SnO₂, from the density at the nucleus by a straight line that is fitted to the measured shifts of 27 sites. How well it ranks similar crystals hasn't been tested.", "Spin–orbit coupling is left out, which can move the gradients at and beside Sn. In our tests it moved some heavy elements' by next to nothing, and Bi's in Bi₂Se₃ by over half.", "The gradients are those of the magnetic state, whose order, uneven filling of the orbitals or slight distortion can give a site a gradient or an asymmetry that the structure's symmetry forbids.", "The remaining notes are on the crystal's structure and ground state.", "r²SCAN can choose the wrong magnetic order, or give one to a crystal that really has none."], "caution": "The crystal's structure or ground state is in some doubt; see the notes after the results.", "values": {"sites": {"Sn": {"isomer_shift_mm_per_s": 1.2, "quadrupole_splitting_mm_per_s": 0.31, "Vzz_1e21_V_per_m2": -3.7, "asymmetry": 0.33, "Vzz_axis": "at 14° to its shortest bond (to S)", "contact_hyperfine_field_T": null}}}, "structure": {"cell": {"a": 7.212, "b": 7.449, "c": 10.303}, "sites": [["Li", "4e", 0, 0.25, 0.6358], ["Cr", "4c", 0.25, 0.25, 0.25], ["Sn", "4a", 0, 0, 0], ["S", "8h", 0, 0.0297, 0.2458], ["S", "8i", 0.2453, 0.25, 0.0141]], "relaxed_in": "r²SCAN", "starting_structure": "a calculated one, made by putting other elements into a structure from the Materials Project or the Crystallography Open Database and relaxing it with the learned potential PET-OMat"}, "ground_state": {"method": "r²SCAN", "program": "dft", "energy_above_hull_meV_per_atom": 0, "magnetic_order": "antiferromagnetic"}, "notes_on_the_results": {"notes": ["At Sn the calculation gives a contact hyperfine field of zero.", "By Löwdin's projections, Sn's valence shell holds 1.18 s and 1.96 p electrons, of which the p orbital along the axis of Vzz holds 0.66 electrons, and the two across it 0.65 each on average. These counts move charge from anions to cations, so they compare only between sites with like neighbours, and to about 0.03 electron. In our tests an imbalance of under 0.2 electron followed the gradient poorly. In a few test crystals an s electron was worth about +3.6 mm/s of shift, and a p electron −0.4.", "The remaining notes are on the crystal's structure and ground state.", "Without a U, the gap in r²SCAN of a compound with moments on an open d shell can be several times too narrow."]}, "run_times": {"this_property": ["r²SCAN single point with electric field gradients (28 atoms, 72 k-points, spin-polarised): 24 s on 16 vCPUs (AMD EPYC).", "r²SCAN single point (28 atoms, 72 k-points, spin-polarised): 71 s on 16 vCPUs (Intel Xeon).", "Together these used 25 vCPU-minutes."]}}